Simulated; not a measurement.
{"formula": "NbBS", "space_group": "R-3m", "property": "orbital make-up of the electronic states", "method": {"name": "r²SCAN+rVV10, with Löwdin's projections of the states", "program": "our DFT code", "known_error": "In our tests on 61 crystals, our DFT code and VASP agreed within 0.05 eV on a centre and 1 point on a share nine times in ten, but another choice of orbitals often changes a share by 10 to 60% of itself, and typically moves a centre by 0.1 eV, or by 0.3 for an early metal's d and 0.7 for a metal's p."}, "notes": ["Our DFT code projects the states on free atoms' orbitals, made orthogonal by Löwdin's method, and our own script averages over energy, so counts and shares are approximate.", "A shell's centre is the mean energy of the middle 80% of its filled states, over all its element's atoms, and its marks are the means around their 10% and 90% points. Its count includes its share of the bonds, so a formally empty shell has one too.", "Energies are from the Fermi level, and states are counted down to −17 eV. A shell may have gaps between its marks, so its centre is a mean and needn't be a level. Weight in a distant band can pull a mark far out, and the centre too.", "Densities of states are of both spins, and are converged to about 5%, except beside narrow peaks and in dips. Those at the Fermi level are averaged over about 0.1 eV, so beside a steep edge they take in its tail.", "The rest of the states lies in shells that aren't named, such as most elements' outer s, or in no orbital, as between the atoms. Most metals' empty p shells aren't projected on, so their neighbours' counts and shares take in part of that weight."], "caution": "The crystal's structure or ground state is in some doubt; see the notes after the results.", "values": {"filled_shells": {"Nb 4d": {"electrons_per_atom": 4.1, "centre_eV": null, "lower_mark_eV": null, "upper_mark_eV": -1.2}, "B 2p": {"electrons_per_atom": 2.5, "centre_eV": null, "lower_mark_eV": null, "upper_mark_eV": -2.4}, "S 3p": {"electrons_per_atom": 4.3, "centre_eV": -3.41, "lower_mark_eV": -5.5, "upper_mark_eV": -1.6}}, "states_at_the_fermi_level_per_eV_per_atom": 0.19, "mean_states_per_eV_per_atom_in_ranges_from_the_fermi_level": {"−1.5 to 0 eV": 0.23, "−0.3 to 0 eV": 0.13, "0 to 0.3 eV": 0.24, "0 to 1.5 eV": 0.2}, "shares_at_the_fermi_level_percent": {"Nb 4d": 74, "S 3p": 16, "B 2p": 8, "the rest": 2}, "states_at_the_fermi_level_per_eV_per_atom_of_its_element": {"Nb 4d": 0.43, "B 2p": 0.044, "S 3p": 0.093}}, "structure": {"cell": {"a": 3.201, "c": 28.603}, "sites": [["Nb", "6c", 0, 0, 0.0554], ["B", "6c", 0, 0, 0.3336], ["S", "6c", 0, 0, 0.2208]], "relaxed_in": "r²SCAN+rVV10", "starting_structure": "a calculated one from the Open Quantum Materials Database"}, "ground_state": {"method": "r²SCAN+rVV10", "program": "our DFT code", "energy_above_hull_meV_per_atom": 18, "magnetic_order": "none"}, "notes_on_the_results": {"notes": ["Part of Nb 4d lies far down, among the s bands, which pull its lower mark down to −9.7 eV, and can pull its centre too, which comes out at −3.91 eV, so neither is given as a value.", "Part of B 2p lies far down, among the s bands, which pull its lower mark down to −10.0 eV, and can pull its centre too, which comes out at −5.53 eV, so neither is given as a value.", "Within 1.5 eV of the Fermi level the density of states, per eV and atom and averaged over about 0.1 eV, is highest (0.39) at the upper end of that range. Within 1.5 eV of the Fermi level it is lowest (0.12) at −0.15 eV.", "The remaining notes are on the crystal's structure and ground state.", "The crystal lies 18 meV per atom above another structure of this formula, one from our own calculations in space group R3m."]}, "run_times": {"this_property": ["Our DFT code, r²SCAN+rVV10 single point with density of states (6 atoms, 13×13×13 k-mesh, 24×24×24 k-mesh for the density of states): 29 s on 16 vCPUs (AMD EPYC)."]}}